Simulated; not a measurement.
{"formula": "Rb5K3H8", "space_group": "R-3m", "property": "refractive index and optical absorption", "method": {"name": "r²SCAN+rVV10 by independent particles, moved to HSE06's gap, without excitons, local fields, phonons or spin–orbit coupling", "program": "dft", "known_error": "In our tests on 54 crystals with direct gaps over 1.2 eV, it missed the refractive index measured below the gap by 3% on average, while Abbe numbers were about a quarter too high, and absorption near the edge was often only half the measured."}, "notes": ["The onsets share the error of HSE06's gap. In our tests on 150 semiconductors to which it gave 1 to 4 eV, HSE06 missed the measured gap by 0.3 eV on average, and was up to about 1 eV too narrow in ionic ones.", "The remaining notes are on the crystal's structure and ground state.", "The gap in r²SCAN+rVV10 is typically 20 to 30% too narrow, by our tests."], "values": {"refractive_index_at_long_wavelengths": 1.61, "electronic_permittivity": 2.58, "refractive_index_at_589_nm": 1.65, "birefringence_at_long_wavelengths": 0.0, "birefringence_at_589_nm": 0.0, "abbe_number": 17, "onset_of_direct_absorption_at_1_per_μm_eV": 4.01, "onset_above_band_gap_eV": 0.03, "onset_of_direct_absorption_at_10_per_μm_eV": 4.25, "direct_absorption_at_589_nm_per_μm": 0, "efficiency_of_an_ideal_solar_cell_0.5_μm_thick_by_direct_absorption_percent": 0.0}, "structure": {"cell": {"a": 8.235, "c": 20.221}, "sites": [["Rb", "3a", 0, 0, 0], ["Rb", "3b", 0, 0, 0.5], ["Rb", "9d", 0.5, 0, 0.5], ["K", "9e", 0.5, 0, 0], ["H", "6c", 0, 0, 0.2541], ["H", "18h", 0.1638, 0.8362, 0.5862]], "relaxed_in": "r²SCAN+rVV10", "starting_structure": "a calculated one from the Alexandria database"}, "ground_state": {"method": "r²SCAN+rVV10", "program": "dft", "energy_above_hull_meV_per_atom": 5, "magnetic_order": "none"}, "notes_on_the_results": {"notes": ["Every transition is moved up by 0.67 eV, which makes the least direct gap 3.98 eV, as in HSE06. That is also its band gap.", "The transition across r²SCAN+rVV10's least direct gap, at Γ, is allowed: its Kane energy 2|p|²/m is 1.60 eV, as a mean over polarisations (0.89 across c and 3.0 along c). That is summed over the 3 transitions within about 0.03 eV of the lowest. Another strong transition lies only 0.05 eV higher, and isn't counted.", "The polarisations' onsets lie close together: their spread, from where one reaches 1 per μm to where all do, is 0.01 eV.", "Up to 11 eV, the mean ε₂, smoothed by 0.1 eV, has peaks of 2.7 at 5.5 eV, 3.1 at 6.9 eV, 3.2 at 8.7 eV and 1.2 at 10.3 eV."]}, "run_times": {"this_property": ["HSE06 single point with band energies (16 atoms, 16 k-points, bands at 2 k-points): 13 s on 16 vCPUs (AMD EPYC).", "r²SCAN+rVV10 single point with independent-particle optics (16 atoms, 50 k-points, 113 bands, k·p interpolation between the k-points): 41 s on 4 vCPUs (Intel Xeon).", "r²SCAN+rVV10 single point with independent-particle optics (16 atoms, 50 k-points, 1 k-point for the optics, 33 empty bands): 25 s on 4 vCPUs (Intel Xeon).", "Together these used 7.9 vCPU-minutes."]}}